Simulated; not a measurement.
{"formula": "Sr3(BO3)As", "space_group": "P6_3/mmc", "property": "infrared spectrum", "method": {"name": "r²SCAN, from the harmonic vibrations at Γ and the Born charges", "program": "dft", "known_error": "In our tests of r²SCAN on 200 measured infrared and Raman lines of 41 crystals, half of the frequencies were within 1.6% and nine in ten within 7%, soft ones worst, but no intensity was compared with a measurement."}, "notes": ["Only a few kinds of bond are examined in naming a mode's motion, so it may also stretch others.", "The lines are at their harmonic, transverse frequencies. Stability away from Γ wasn't calculated. Intensities are areas, averaged over directions and for a mole of the formula as it's written. A relative one has the largest as 100, and is null where symmetry forbids the line. Brackets give the direction of the field that is absorbed. Only the main shares of the kinetic energy are given.", "The remaining notes are on the crystal's structure and ground state.", "The gap in r²SCAN is typically 20 to 30% too narrow, by our tests."], "structure": {"cell": {"a": 5.282, "c": 12.999}, "sites": [["Sr", "2b", 0, 0, 0.25], ["Sr", "4f", "1/3", "2/3", 0.6037], ["B", "2c", "1/3", "2/3", 0.25], ["As", "2a", 0, 0, 0], ["O", "6h", 0.4841, 0.9682, 0.25]], "relaxed_in": "r²SCAN", "starting_structure": "a calculated one, made by putting other elements into a structure from the Materials Project or the Crystallography Open Database and relaxing it with the learned potential PET-OMat"}, "values": {"infrared_active_lines": 9, "strongest_line_cm-1": 1247, "its_intensity_km_per_mol": 3122, "total_intensity_km_per_mol": 5391, "highest_polar_longitudinal_frequency_cm-1": 1291, "lines": [{"frequency_cm-1": 62, "symmetry": "E2g", "relative_intensity": null, "raman_active": true, "kinetic_energy": "Sr 81%, O 16%"}, {"frequency_cm-1": 77, "symmetry": "E2u", "relative_intensity": null, "raman_active": false, "kinetic_energy": "As 55%, Sr 43%"}, {"frequency_cm-1": 86, "symmetry": "B1g", "relative_intensity": null, "raman_active": false, "kinetic_energy": "Sr 77%, O 19%"}, {"frequency_cm-1": 110, "symmetry": "E1u (⊥ c)", "relative_intensity": 8, "raman_active": false, "kinetic_energy": "As 79%, Sr 18%"}, {"frequency_cm-1": 117, "symmetry": "E1g", "relative_intensity": null, "raman_active": true, "kinetic_energy": "Sr 99%"}, {"frequency_cm-1": 122, "symmetry": "E2u", "relative_intensity": null, "raman_active": false, "kinetic_energy": "Sr 56%, As 44%"}, {"frequency_cm-1": 125, "symmetry": "A2u (∥ c)", "relative_intensity": 0, "raman_active": false, "kinetic_energy": "Sr 86%"}, {"frequency_cm-1": 131, "symmetry": "B2u", "relative_intensity": null, "raman_active": false, "kinetic_energy": "As 60%, Sr 40%"}, {"frequency_cm-1": 137, "symmetry": "B1g", "relative_intensity": null, "raman_active": false, "kinetic_energy": "Sr 100%"}, {"frequency_cm-1": 144, "symmetry": "A2u (∥ c)", "relative_intensity": 7, "raman_active": false, "kinetic_energy": "As 64%, Sr 36%"}, {"frequency_cm-1": 146, "symmetry": "E1u (⊥ c)", "relative_intensity": 3, "raman_active": false, "kinetic_energy": "Sr 96%"}, {"frequency_cm-1": 150, "symmetry": "E2g", "relative_intensity": null, "raman_active": true, "kinetic_energy": "Sr 99%"}, {"frequency_cm-1": 179, "symmetry": "A1g", "relative_intensity": null, "raman_active": true, "kinetic_energy": "Sr 100%"}, {"frequency_cm-1": 187, "symmetry": "B2u", "relative_intensity": null, "raman_active": false, "kinetic_energy": "Sr 60%, As 40%"}, {"frequency_cm-1": 192, "symmetry": "B1u", "relative_intensity": null, "raman_active": false, "kinetic_energy": "O 100%", "motion": "turns BO₃ groups"}, {"frequency_cm-1": 192, "symmetry": "A2g", "relative_intensity": null, "raman_active": false, "kinetic_energy": "O 100%", "motion": "turns BO₃ groups"}, {"frequency_cm-1": 216, "symmetry": "E1u (⊥ c)", "relative_intensity": 30, "raman_active": false, "kinetic_energy": "O 68%, Sr 20%", "motion": "shifts BO₃ groups"}, {"frequency_cm-1": 217, "symmetry": "E2g", "relative_intensity": null, "raman_active": true, "kinetic_energy": "O 68%, Sr 20%", "motion": "shifts BO₃ groups"}, {"frequency_cm-1": 219, "symmetry": "E2u", "relative_intensity": null, "raman_active": false, "kinetic_energy": "O 98%", "motion": "turns BO₃ groups"}, {"frequency_cm-1": 221, "symmetry": "E1g", "relative_intensity": null, "raman_active": true, "kinetic_energy": "O 99%", "motion": "turns BO₃ groups"}, {"frequency_cm-1": 239, "symmetry": "A2u (∥ c)", "relative_intensity": 13, "raman_active": false, "kinetic_energy": "O 65%, B 19%", "motion": "shifts BO₃ groups"}, {"frequency_cm-1": 308, "symmetry": "B1g", "relative_intensity": null, "raman_active": false, "kinetic_energy": "O 55%, Sr 23%, B 22%", "motion": "shifts BO₃ groups"}, {"frequency_cm-1": 591, "symmetry": "E1u (⊥ c)", "relative_intensity": 3, "raman_active": false, "kinetic_energy": "O 91%", "motion": "bends BO₃ groups"}, {"frequency_cm-1": 592, "symmetry": "E2g", "relative_intensity": null, "raman_active": true, "kinetic_energy": "O 91%", "motion": "bends BO₃ groups"}, {"frequency_cm-1": 732, "symmetry": "A2u (∥ c)", "relative_intensity": 9, "raman_active": false, "kinetic_energy": "B 78%, O 22%", "motion": "bends BO₃ groups"}, {"frequency_cm-1": 748, "symmetry": "B1g", "relative_intensity": null, "raman_active": false, "kinetic_energy": "B 73%, O 26%", "motion": "bends BO₃ groups"}, {"frequency_cm-1": 944, "symmetry": "B2u", "relative_intensity": null, "raman_active": false, "kinetic_energy": "O 100%", "motion": "stretches B–O symmetrically"}, {"frequency_cm-1": 945, "symmetry": "A1g", "relative_intensity": null, "raman_active": true, "kinetic_energy": "O 100%", "motion": "stretches B–O symmetrically"}, {"frequency_cm-1": 1247, "symmetry": "E1u (⊥ c)", "relative_intensity": 100, "raman_active": false, "kinetic_energy": "B 75%, O 24%", "motion": "stretches B–O antisymmetrically"}, {"frequency_cm-1": 1248, "symmetry": "E2g", "relative_intensity": null, "raman_active": true, "kinetic_energy": "B 76%, O 24%", "motion": "stretches B–O antisymmetrically"}]}, "ground_state": {"method": "r²SCAN", "program": "dft", "energy_above_hull_meV_per_atom": 0, "magnetic_order": "none"}, "notes_on_the_results": {"notes": ["By symmetry, the optical modes are 2A1g + 2E1g + 5E2g, seen in Raman spectra alone; 4A2u + 5E1u, seen in infrared spectra alone; and A2g + 4B1g + B1u + 3B2u + 3E2u, seen in neither.", "The Born charges, as means over directions and each element's atoms, are 2.33 for Sr, 2.28 for B, −2.62 for As and −2.22 for O. A line's dipole needn't follow from the mean Born charges, since their principal values run from 0.61 to 3.12 for B and from −2.76 to −1.82 for O."]}, "run_times": {"this_property": ["r²SCAN DFPT Γ-point phonons, permittivity and Born charges with their ground state (16 atoms, 75 k-points, further k-points of its own for the field's response): 41 s on 16 vCPUs (AMD EPYC)."]}}